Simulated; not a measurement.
{"material": "amorphous Al₀.₇Ti₀.₃O₁.₆₅ on Ge", "family": "amorphous insulators on silicon, germanium and other cubic channels", "design": {"channel": "Ge", "host": "Al", "guest": "Ti", "share": 0.3, "nitrogen": 0}, "what": "one periodic stack of amorphous Al₀.₇Ti₀.₃O₁.₆₅ and Ge(001), with two interfaces", "formula": "Al38Ti16Ge88O105", "method": "A stack is periodic, with two abrupt interfaces on Ge(001), and has no native oxide, interlayer, hydrogen or fixed charge. The insulator has just enough extra anions to take the electrons of the faces' cut bonds. The insulator was melted and quenched between the faces by the learned potential PET-MAD, with every mass set to 25 u, under restraints that keep the channel whole, its back bonds free of anions, the anions apart and the film unpolarised. Then r²SCAN relaxed it for up to about eight steps at one k-point, with the channel's inner planes held, and lined up the two sides by the potentials at their atoms. The insulator's edges are medians over 6 cells of the glass alone, which PET-MAD quenched and r²SCAN relaxed. They are from PBE0 with 1/ε∞ of exact exchange, in one snapshot of PET-MAD's zero-point and 300 K vibrations. The channel's edges are HSE06's at r²SCAN's lattice, with the valence edge raised as spin–orbit coupling raises r²SCAN's. The code is our DFT code, but for the channel's lattice and spin–orbit shift and the glass's ε∞, which are VASP's.", "check_against_measurements": {"summary": "This method failed its check, against internal photoemission from one group on 12 channels and photoemission from seven groups on silicon. Between channels, a change in the insulator's conduction edge over the channel's valence edge was 0.68 eV off (root mean square), where 0.5 was allowed and predicting no change gives 0.70. A change of insulator was 0.69 eV off for electrons, against 0.64, and 0.87 for holes, against 0.92. Without silica, both were about twice as far off as predicting no change. Against internal photoemission, the conduction edges of insulators other than silica lay 0.5 eV too low on silicon, on average, and 0.5 eV too high on germanium. Barriers for holes were 0.7 eV too high on average, and Al₂O₃'s and HfO₂'s on silicon 0.9 to 2.3 eV too high. Nine of the alloy channels weren't compared, SiGe among them. The channel's gap, which the barrier for electrons subtracts, is unchecked, as are the density, the permittivity and the bonds.", "properties": {}}, "caveats": ["The potential feels no long-range field, and it sets where the ions near the interface end up, and so the interface's dipole. Melting eight pairs again in r²SCAN moved their mean barriers by up to 0.7 eV, and the standard errors leave that out.", "A stack has a gap if r²SCAN gives it over 0.3 eV at its one k-point. The others are averaged in, and the mean is unsound if they are the majority.", "By our own rule, a cell is partly crystallised if its cations' strongest Bragg peak is over half a perfect crystal's. Glassy ones have 0.15 to 0.4 of it, and some lie between.", "The hybrid's gaps of these glasses can miss those of real films by about 2 eV either way. Silica's is 9.9 eV against a measured 8.9 (Afanas'ev and Stesmans, 2000)."], "against_photoemission": "This very pair wasn't compared. In the check's Al₂O₃ on Ge, the insulator's conduction edge over the channel's valence edge is 0.58 eV above one group's measured value, and the barrier for holes is 0.48 eV above what follows from that group's gap of the insulator. This design may miss by another amount.", "this_stack": {"electron_barrier_ev": 2.198, "hole_barrier_ev": 3.241, "r2scan_gap_at_one_k_point_ev": 0.591}, "mean_of_all_stacks": {"electron_barrier_ev": 2.019, "hole_barrier_ev": 3.42, "percent_with_a_gap": 90.0}, "partly_crystallised": false, "strongest_bragg_peak_of_the_cations": 0.212, "mean_atom_of_the_channel_faces": {"bonds_to_insulator_anions": 2.0, "bonds_to_insulator_cations": 0.062, "bonds_along_the_face": 0.0, "share_with_under_four_bonds": 0.062}, "largest_force_left_ev_angstrom": 0.102, "quench_ps": 13.8, "structure_from_learned_potential": {"lattice_angstrom": [[11.361, 0.0, 0.0], [0.0, 11.361, 0.0], [0.0, 0.0, 32.275]], "sites_fractional": [["Ge", 0.0259, 0.9989, 0.4394], ["Ge", 0.2232, 0.2203, 0.4403], ["Ge", 0.0161, 0.5222, 0.4392], ["Ge", 0.249, 0.7129, 0.4466], ["Ge", 0.5281, 0.0303, 0.4334], ["Ge", 0.7465, 0.2255, 0.4341], ["Ge", 0.5217, 0.512, 0.4315], ["Ge", 0.719, 0.7259, 0.4423], ["Ge", 0.1218, 0.3709, 0.3978], ["Ge", 0.376, 0.1316, 0.3941], ["Ge", 0.1465, 0.8645, 0.3997], ["Ge", 0.3743, 0.6205, 0.3938], ["Ge", 0.6383, 0.3723, 0.393], ["Ge", 0.8839, 0.1081, 0.3947], ["Ge", 0.623, 0.8695, 0.396], ["Ge", 0.8728, 0.6316, 0.3975], ["Ge", 0.9977, 0.248, 0.3527], ["Ge", 0.2535, 0.9988, 0.3528], ["Ge", 0.0047, 0.7545, 0.3545], ["Ge", 0.2472, 0.4948, 0.3524], ["Ge", 0.5018, 0.2555, 0.3513], ["Ge", 0.7493, 0.9934, 0.352], ["Ge", 0.4958, 0.7507, 0.3518], ["Ge", 0.7571, 0.5035, 0.3516], ["Ge", 0.125, 0.125, 0.308], ["Ge", 0.375, 0.375, 0.308], ["Ge", 0.125, 0.625, 0.308], ["Ge", 0.375, 0.875, 0.308], ["Ge", 0.625, 0.125, 0.308], ["Ge", 0.875, 0.375, 0.308], ["Ge", 0.625, 0.625, 0.308], ["Ge", 0.875, 0.875, 0.308], ["Ge", 0.0, 0.0, 0.264], ["Ge", 0.25, 0.25, 0.264], ["Ge", 0.0, 0.5, 0.264], ["Ge", 0.25, 0.75, 0.264], ["Ge", 0.5, 0.0, 0.264], ["Ge", 0.75, 0.25, 0.264], ["Ge", 0.5, 0.5, 0.264], ["Ge", 0.75, 0.75, 0.264], ["Ge", 0.125, 0.375, 0.22], ["Ge", 0.375, 0.125, 0.22], ["Ge", 0.125, 0.875, 0.22], ["Ge", 0.375, 0.625, 0.22], ["Ge", 0.625, 0.375, 0.22], ["Ge", 0.875, 0.125, 0.22], ["Ge", 0.625, 0.875, 0.22], ["Ge", 0.875, 0.625, 0.22], ["Ge", 0.0, 0.25, 0.176], ["Ge", 0.25, 0.0, 0.176], ["Ge", 0.0, 0.75, 0.176], ["Ge", 0.25, 0.5, 0.176], ["Ge", 0.5, 0.25, 0.176], ["Ge", 0.75, 0.0, 0.176], ["Ge", 0.5, 0.75, 0.176], ["Ge", 0.75, 0.5, 0.176], ["Ge", 0.125, 0.125, 0.132], ["Ge", 0.375, 0.375, 0.132], ["Ge", 0.125, 0.625, 0.132], ["Ge", 0.375, 0.875, 0.132], ["Ge", 0.625, 0.125, 0.132], ["Ge", 0.875, 0.375, 0.132], ["Ge", 0.625, 0.625, 0.132], ["Ge", 0.875, 0.875, 0.132], ["Ge", 0.0013, 0.9988, 0.087], ["Ge", 0.2505, 0.2514, 0.0869], ["Ge", 0.0066, 0.4986, 0.0891], ["Ge", 0.2495, 0.7492, 0.0827], ["Ge", 0.4963, 0.0037, 0.0858], ["Ge", 0.7458, 0.2527, 0.0877], ["Ge", 0.4956, 0.5073, 0.0838], ["Ge", 0.747, 0.7527, 0.0878], ["Ge", 0.1384, 0.387, 0.0432], ["Ge", 0.3697, 0.1282, 0.0396], ["Ge", 0.1152, 0.8734, 0.0388], ["Ge", 0.3807, 0.6368, 0.0334], ["Ge", 0.6178, 0.3716, 0.0418], ["Ge", 0.8879, 0.1416, 0.0456], ["Ge", 0.6236, 0.8797, 0.0421], ["Ge", 0.8762, 0.6218, 0.0489], ["Ge", 0.0056, 0.2742, 0.9988], ["Ge", 0.2205, 0.0229, 0.9954], ["Ge", 0.9732, 0.7465, 0.9977], ["Ge", 0.273, 0.4849, 0.99], ["Ge", 0.4795, 0.2668, 0.9936], ["Ge", 0.7563, 0.0175, 0.0074], ["Ge", 0.5072, 0.7793, 0.9873], ["Ge", 0.7793, 0.4728, 0.0071], ["O", 0.916, 0.8886, 0.7861], ["O", 0.1192, 0.8893, 0.6708], ["O", 0.3218, 0.6704, 0.5879], ["Al", 0.1982, 0.2211, 0.5403], ["O", 0.0632, 0.3148, 0.5385], ["O", 0.4342, 0.8944, 0.9623], ["O", 0.8688, 0.216, 0.5569], ["Al", 0.4542, 0.7279, 0.6177], ["O", 0.8634, 0.4894, 0.8243], ["Ti", 0.5236, 0.1859, 0.889], ["O", 0.1181, 0.6292, 0.4598], ["O", 0.6393, 0.1265, 0.454], ["O", 0.373, 0.4445, 0.7931], ["Ti", 0.3551, 0.185, 0.6921], ["Ti", 0.3506, 0.6129, 0.7521], ["Al", 0.7446, 0.6964, 0.9333], ["O", 0.525, 0.1127, 0.8017], ["O", 0.3822, 0.3785, 0.9779], ["Al", 0.854, 0.9163, 0.9266], ["O", 0.3034, 0.0906, 0.5397], ["O", 0.7069, 0.6851, 0.819], ["Al", 0.6477, 0.6589, 0.768], ["O", 0.6031, 0.7145, 0.9528], ["Al", 0.2259, 0.0089, 0.58], ["Ti", 0.9817, 0.7899, 0.6807], ["Ti", 0.9048, 0.3288, 0.5223], ["O", 0.8815, 0.9088, 0.7014], ["Ti", 0.8398, 0.0819, 0.6869], ["Al", 0.494, 0.4375, 0.8287], ["O", 0.0032, 0.2474, 0.6235], ["O", 0.3291, 0.7322, 0.4918], ["O", 0.2273, 0.5185, 0.9404], ["O", 0.5215, 0.2068, 0.946], ["O", 0.7573, 0.8363, 0.8948], ["Al", 0.3895, 0.6773, 0.5376], ["O", 0.5579, 0.0115, 0.5575], ["O", 0.1175, 0.6714, 0.6515], ["Ti", 0.6633, 0.1707, 0.7744], ["Ti", 0.3949, 0.37, 0.5159], ["Al", 0.0321, 0.3681, 0.5919], ["O", 0.8752, 0.3016, 0.896], ["O", 0.3762, 0.9526, 0.799], ["Al", 0.1883, 0.9963, 0.7024], ["Ti", 0.8831, 0.8452, 0.5224], ["O", 0.4746, 0.3073, 0.8581], ["O", 0.8973, 0.7689, 0.629], ["O", 0.1768, 0.8696, 0.5871], ["O", 0.3919, 0.3296, 0.681], ["Al", 0.5995, 0.8725, 0.5747], ["Al", 0.686, 0.5506, 0.8508], ["O", 0.345, 0.0008, 0.7004], ["O", 0.0379, 0.1033, 0.8107], ["O", 0.7708, 0.5403, 0.958], ["Al", 0.1706, 0.5236, 0.6658], ["O", 0.2726, 0.2009, 0.8199], ["Ti", 0.2672, 0.5063, 0.5829], ["O", 0.5318, 0.8213, 0.8517], ["O", 0.751, 0.8509, 0.57], ["O", 0.9615, 0.162, 0.7032], ["Al", 0.1199, 0.2052, 0.8357], ["O", 0.5013, 0.1308, 0.6689], ["O", 0.7454, 0.0638, 0.7406], ["Al", 0.6612, 0.5248, 0.6347], ["Ti", 0.7811, 0.9061, 0.7601], ["O", 0.0779, 0.359, 0.8485], ["O", 0.114, 0.1162, 0.5721], ["O", 0.1165, 0.1158, 0.4598], ["Al", 0.0508, 0.9609, 0.7953], ["O", 0.1281, 0.4632, 0.6135], ["Ti", 0.0167, 0.513, 0.8404], ["Al", 0.8608, 0.9034, 0.6036], ["Al", 0.7599, 0.2821, 0.8608], ["O", 0.2872, 0.3399, 0.5629], ["O", 0.08, 0.3978, 0.686], ["O", 0.146, 0.3277, 0.7665], ["O", 0.8539, 0.7886, 0.9626], ["O", 0.0782, 0.5503, 0.7924], ["O", 0.6971, 0.413, 0.8808], ["O", 0.1445, 0.8575, 0.8206], ["O", 0.3141, 0.5082, 0.6414], ["O", 0.1019, 0.1785, 0.8899], ["O", 0.498, 0.6671, 0.7803], ["Al", 0.5165, 0.9656, 0.8293], ["O", 0.3525, 0.8121, 0.6485], ["Al", 0.3687, 0.1059, 0.7918], ["O", 0.766, 0.2743, 0.8032], ["O", 0.3377, 0.035, 0.6174], ["O", 0.8293, 0.2866, 0.4754], ["O", 0.4096, 0.5185, 0.5403], ["O", 0.5071, 0.7547, 0.5611], ["O", 0.246, 0.0159, 0.939], ["Al", 0.0613, 0.2473, 0.6754], ["O", 0.2058, 0.5396, 0.7221], ["O", 0.9303, 0.4757, 0.5693], ["O", 0.6362, 0.4617, 0.8051], ["Al", 0.9613, 0.1175, 0.5884], ["O", 0.1077, 0.641, 0.8722], ["O", 0.5294, 0.6028, 0.6378], ["O", 0.357, 0.2048, 0.7495], ["O", 0.7809, 0.6104, 0.89], ["O", 0.4526, 0.0307, 0.8791], ["O", 0.294, 0.8176, 0.8921], ["O", 0.7617, 0.7942, 0.4885], ["O", 0.5168, 0.5699, 0.858], ["O", 0.7196, 0.5845, 0.586], ["O", 0.9367, 0.6974, 0.5459], ["Al", 0.8481, 0.5487, 0.7093], ["O", 0.7243, 0.5459, 0.7413], ["O", 0.868, 0.3551, 0.9894], ["Ti", 0.4314, 0.9658, 0.6524], ["Al", 0.2032, 0.791, 0.6325], ["Al", 0.0215, 0.5724, 0.5307], ["Al", 0.6911, 0.8177, 0.8467], ["Al", 0.823, 0.4628, 0.9113], ["O", 0.1667, 0.5581, 0.5425], ["O", 0.9065, 0.4326, 0.7411], ["Al", 0.2035, 0.7554, 0.8561], ["O", 0.0664, 0.6748, 0.9647], ["O", 0.453, 1.0, 0.4793], ["O", 0.9344, 0.9636, 0.5593], ["O", 0.5531, 0.8668, 0.6275], ["O", 0.949, 0.6648, 0.7112], ["Ti", 0.0794, 0.4536, 0.745], ["O", 0.0875, 0.1032, 0.9816], ["Al", 0.4478, 0.4775, 0.6675], ["O", 0.4426, 0.5572, 0.7134], ["O", 0.6772, 0.9392, 0.811], ["O", 0.6695, 0.1619, 0.8721], ["O", 0.4978, 0.251, 0.5238], ["Al", 0.2918, 0.3191, 0.7822], ["O", 0.9845, 0.4862, 0.9066], ["O", 0.0745, 0.3148, 0.9535], ["O", 0.8873, 0.0344, 0.6299], ["O", 0.9922, 0.9606, 0.9149], ["O", 0.187, 0.1516, 0.6826], ["Al", 0.028, 0.3193, 0.9022], ["O", 0.6168, 0.614, 0.458], ["O", 0.7384, 0.1862, 0.6663], ["Al", 0.2629, 0.8494, 0.7819], ["O", 0.1608, 0.9593, 0.7538], ["Al", 0.3659, 0.9314, 0.9149], ["O", 0.9582, 0.4883, 0.4897], ["Al", 0.4584, 0.695, 0.8333], ["Al", 0.095, 0.0654, 0.926], ["Ti", 0.4621, 0.0918, 0.5261], ["O", 0.435, 0.4241, 0.464], ["Al", 0.0982, 0.5848, 0.9238], ["O", 0.7717, 0.0207, 0.955], ["Al", 0.6042, 0.251, 0.6783], ["O", 0.6999, 0.7849, 0.7418], ["O", 0.2611, 0.275, 0.4902], ["Ti", 0.8605, 0.6167, 0.5997], ["O", 0.8096, 0.5433, 0.6545], ["O", 0.5932, 0.3965, 0.6549], ["Al", 0.7804, 0.4318, 0.7805], ["O", 0.299, 0.7575, 0.7399], ["O", 0.9673, 0.9111, 0.4797], ["O", 0.3092, 0.7085, 0.8182], ["O", 0.6142, 0.261, 0.7346]]}, "structure_after_r2scan": {"lattice_angstrom": [[11.361, 0.0, 0.0], [0.0, 11.361, 0.0], [0.0, 0.0, 32.275]], "sites_fractional": [["Ge", 0.0236, 0.9999, 0.4405], ["Ge", 0.2191, 0.2203, 0.4416], ["Ge", 0.0127, 0.5227, 0.4399], ["Ge", 0.2445, 0.7123, 0.4469], ["Ge", 0.5253, 0.0316, 0.4355], ["Ge", 0.7448, 0.2242, 0.4343], ["Ge", 0.5211, 0.5116, 0.4328], ["Ge", 0.7156, 0.7264, 0.4426], ["Ge", 0.1198, 0.3712, 0.3991], ["Ge", 0.374, 0.1312, 0.3958], ["Ge", 0.1439, 0.8655, 0.4007], ["Ge", 0.3732, 0.6191, 0.3948], ["Ge", 0.6368, 0.3724, 0.394], ["Ge", 0.8823, 0.1082, 0.3952], ["Ge", 0.6198, 0.8713, 0.3973], ["Ge", 0.8704, 0.6313, 0.3983], ["Ge", 0.9975, 0.2479, 0.3527], ["Ge", 0.2526, 0.9983, 0.3528], ["Ge", 0.0035, 0.7539, 0.3544], ["Ge", 0.2462, 0.494, 0.3524], ["Ge", 0.5003, 0.2547, 0.3516], ["Ge", 0.7479, 0.9929, 0.352], ["Ge", 0.495, 0.7503, 0.3519], ["Ge", 0.7557, 0.5029, 0.3515], ["Ge", 0.125, 0.125, 0.308], ["Ge", 0.375, 0.375, 0.308], ["Ge", 0.125, 0.625, 0.308], ["Ge", 0.375, 0.875, 0.308], ["Ge", 0.625, 0.125, 0.308], ["Ge", 0.875, 0.375, 0.308], ["Ge", 0.625, 0.625, 0.308], ["Ge", 0.875, 0.875, 0.308], ["Ge", 0.0, 0.0, 0.264], ["Ge", 0.25, 0.25, 0.264], ["Ge", 0.0, 0.5, 0.264], ["Ge", 0.25, 0.75, 0.264], ["Ge", 0.5, 0.0, 0.264], ["Ge", 0.75, 0.25, 0.264], ["Ge", 0.5, 0.5, 0.264], ["Ge", 0.75, 0.75, 0.264], ["Ge", 0.125, 0.375, 0.22], ["Ge", 0.375, 0.125, 0.22], ["Ge", 0.125, 0.875, 0.22], ["Ge", 0.375, 0.625, 0.22], ["Ge", 0.625, 0.375, 0.22], ["Ge", 0.875, 0.125, 0.22], ["Ge", 0.625, 0.875, 0.22], ["Ge", 0.875, 0.625, 0.22], ["Ge", 0.0, 0.25, 0.176], ["Ge", 0.25, 0.0, 0.176], ["Ge", 0.0, 0.75, 0.176], ["Ge", 0.25, 0.5, 0.176], ["Ge", 0.5, 0.25, 0.176], ["Ge", 0.75, 0.0, 0.176], ["Ge", 0.5, 0.75, 0.176], ["Ge", 0.75, 0.5, 0.176], ["Ge", 0.125, 0.125, 0.132], ["Ge", 0.375, 0.375, 0.132], ["Ge", 0.125, 0.625, 0.132], ["Ge", 0.375, 0.875, 0.132], ["Ge", 0.625, 0.125, 0.132], ["Ge", 0.875, 0.375, 0.132], ["Ge", 0.625, 0.625, 0.132], ["Ge", 0.875, 0.875, 0.132], ["Ge", 0.0026, 0.9963, 0.088], ["Ge", 0.2518, 0.2502, 0.0878], ["Ge", 0.0068, 0.4981, 0.09], ["Ge", 0.2501, 0.7473, 0.0836], ["Ge", 0.4969, 0.0018, 0.0871], ["Ge", 0.746, 0.2516, 0.0883], ["Ge", 0.4948, 0.5067, 0.0847], ["Ge", 0.7476, 0.752, 0.0892], ["Ge", 0.1371, 0.3842, 0.0448], ["Ge", 0.3707, 0.1244, 0.0411], ["Ge", 0.1151, 0.8694, 0.0397], ["Ge", 0.3793, 0.6338, 0.034], ["Ge", 0.6165, 0.3715, 0.0429], ["Ge", 0.8893, 0.1387, 0.0473], ["Ge", 0.6223, 0.8754, 0.0437], ["Ge", 0.8741, 0.6201, 0.0505], ["Ge", 0.0051, 0.2705, 0.0025], ["Ge", 0.2208, 0.0198, 0.9985], ["Ge", 0.9741, 0.7401, 0.9999], ["Ge", 0.2704, 0.4812, 0.9924], ["Ge", 0.4777, 0.2639, 0.9965], ["Ge", 0.7578, 0.0125, 0.0103], ["Ge", 0.5087, 0.7734, 0.9901], ["Ge", 0.7788, 0.4709, 0.0093], ["O", 0.9103, 0.8833, 0.7887], ["O", 0.1102, 0.8884, 0.6739], ["O", 0.3106, 0.6719, 0.5898], ["Al", 0.1906, 0.2227, 0.5416], ["O", 0.0555, 0.3161, 0.54], ["O", 0.4357, 0.8872, 0.9643], ["O", 0.8612, 0.2202, 0.5597], ["Al", 0.4452, 0.7274, 0.6193], ["O", 0.8618, 0.4824, 0.8267], ["Ti", 0.5188, 0.1801, 0.8921], ["O", 0.113, 0.6304, 0.4606], ["O", 0.637, 0.1284, 0.4556], ["O", 0.3659, 0.4387, 0.7954], ["Ti", 0.3463, 0.1833, 0.6937], ["Ti", 0.3438, 0.6086, 0.754], ["Al", 0.7458, 0.69, 0.9357], ["O", 0.5214, 0.1078, 0.8037], ["O", 0.3751, 0.3701, 0.9815], ["Al", 0.8534, 0.9099, 0.9287], ["O", 0.2963, 0.0919, 0.5425], ["O", 0.6992, 0.6785, 0.8214], ["Al", 0.641, 0.6563, 0.77], ["O", 0.6063, 0.7034, 0.9574], ["Al", 0.2167, 0.0106, 0.5821], ["Ti", 0.9736, 0.7877, 0.6828], ["Ti", 0.8967, 0.3297, 0.5234], ["O", 0.8729, 0.9069, 0.7039], ["Ti", 0.8333, 0.0796, 0.689], ["Al", 0.4869, 0.4308, 0.8308], ["O", 0.9963, 0.248, 0.6255], ["O", 0.3215, 0.732, 0.4931], ["O", 0.2261, 0.5105, 0.9421], ["O", 0.5198, 0.2016, 0.9489], ["O", 0.7558, 0.8302, 0.8971], ["Al", 0.3796, 0.6786, 0.5393], ["O", 0.5466, 0.015, 0.5627], ["O", 0.1082, 0.6723, 0.6546], ["Ti", 0.6577, 0.1687, 0.7762], ["Ti", 0.3881, 0.3718, 0.5176], ["Al", 0.0224, 0.3685, 0.5933], ["O", 0.871, 0.2967, 0.8982], ["O", 0.3723, 0.9479, 0.8015], ["Al", 0.1799, 0.9946, 0.7054], ["Ti", 0.877, 0.8479, 0.5229], ["O", 0.4708, 0.301, 0.8607], ["O", 0.889, 0.7689, 0.6307], ["O", 0.166, 0.8721, 0.5898], ["O", 0.379, 0.3292, 0.683], ["Al", 0.59, 0.8739, 0.5774], ["Al", 0.6765, 0.5447, 0.8535], ["O", 0.3368, 0.9983, 0.703], ["O", 0.0311, 0.0968, 0.815], ["O", 0.7791, 0.5351, 0.9597], ["Al", 0.1607, 0.523, 0.6674], ["O", 0.2671, 0.195, 0.8216], ["Ti", 0.2566, 0.5072, 0.5844], ["O", 0.5276, 0.8155, 0.8544], ["O", 0.7412, 0.8512, 0.5722], ["O", 0.9521, 0.1628, 0.706], ["Al", 0.1164, 0.1981, 0.839], ["O", 0.4932, 0.13, 0.6718], ["O", 0.7392, 0.061, 0.7432], ["Al", 0.6519, 0.5242, 0.6374], ["Ti", 0.7765, 0.903, 0.7618], ["O", 0.0755, 0.3523, 0.8509], ["O", 0.1053, 0.1177, 0.5737], ["O", 0.1123, 0.1174, 0.462], ["Al", 0.0452, 0.9558, 0.7982], ["O", 0.116, 0.4663, 0.6152], ["Ti", 0.0141, 0.5067, 0.8425], ["Al", 0.8527, 0.9035, 0.6049], ["Al", 0.754, 0.2755, 0.8635], ["O", 0.2777, 0.3411, 0.565], ["O", 0.0706, 0.3978, 0.6877], ["O", 0.1406, 0.3237, 0.7673], ["O", 0.855, 0.7827, 0.9647], ["O", 0.0768, 0.5455, 0.7947], ["O", 0.6924, 0.4073, 0.8834], ["O", 0.139, 0.8534, 0.8238], ["O", 0.3038, 0.5074, 0.643], ["O", 0.1004, 0.1731, 0.8933], ["O", 0.4912, 0.6616, 0.7827], ["Al", 0.5137, 0.9605, 0.8317], ["O", 0.3427, 0.8109, 0.6506], ["Al", 0.3653, 0.1009, 0.7935], ["O", 0.7605, 0.2689, 0.8059], ["O", 0.3249, 0.0364, 0.6211], ["O", 0.8278, 0.2822, 0.4766], ["O", 0.3991, 0.5203, 0.543], ["O", 0.496, 0.7571, 0.5634], ["O", 0.247, 0.0113, 0.9423], ["Al", 0.0528, 0.2465, 0.6776], ["O", 0.199, 0.5373, 0.7236], ["O", 0.9198, 0.4763, 0.5707], ["O", 0.6306, 0.4544, 0.8081], ["Al", 0.9529, 0.1187, 0.5902], ["O", 0.1044, 0.6357, 0.8747], ["O", 0.5193, 0.6013, 0.6398], ["O", 0.3532, 0.2006, 0.7515], ["O", 0.7749, 0.6053, 0.8915], ["O", 0.4497, 0.0243, 0.8818], ["O", 0.2877, 0.8128, 0.8959], ["O", 0.7571, 0.7969, 0.4891], ["O", 0.5094, 0.5635, 0.8603], ["O", 0.71, 0.5855, 0.589], ["O", 0.9275, 0.698, 0.5479], ["Al", 0.8407, 0.5457, 0.7115], ["O", 0.7183, 0.5429, 0.7443], ["O", 0.8637, 0.3467, 0.997], ["Ti", 0.4209, 0.9635, 0.6548], ["Al", 0.1933, 0.7909, 0.6344], ["Al", 0.0108, 0.573, 0.5318], ["Al", 0.6874, 0.8115, 0.8491], ["Al", 0.821, 0.4586, 0.9118], ["O", 0.1556, 0.5584, 0.5442], ["O", 0.9003, 0.4304, 0.7436], ["Al", 0.1986, 0.7516, 0.8593], ["O", 0.0672, 0.6634, 0.9683], ["O", 0.4534, 0.0039, 0.4825], ["O", 0.9233, 0.967, 0.5606], ["O", 0.5442, 0.8645, 0.6303], ["O", 0.9397, 0.6635, 0.7138], ["Ti", 0.0739, 0.4511, 0.747], ["O", 0.0888, 0.0995, 0.9846], ["Al", 0.4374, 0.4757, 0.669], ["O", 0.4363, 0.5535, 0.7154], ["O", 0.673, 0.9333, 0.8139], ["O", 0.6654, 0.1553, 0.8761], ["O", 0.4904, 0.2538, 0.5278], ["Al", 0.2853, 0.3133, 0.7838], ["O", 0.9822, 0.4809, 0.9083], ["O", 0.0664, 0.3125, 0.9561], ["O", 0.8828, 0.033, 0.632], ["O", 0.9932, 0.9538, 0.9186], ["O", 0.1769, 0.1493, 0.6862], ["Al", 0.0241, 0.3137, 0.9045], ["O", 0.6141, 0.6153, 0.4595], ["O", 0.7302, 0.1822, 0.6685], ["Al", 0.2578, 0.8452, 0.785], ["O", 0.1555, 0.9562, 0.7571], ["Al", 0.3648, 0.9251, 0.9176], ["O", 0.9514, 0.4893, 0.4904], ["Al", 0.4532, 0.6899, 0.8356], ["Al", 0.0958, 0.0594, 0.9292], ["Ti", 0.4555, 0.0946, 0.529], ["O", 0.4364, 0.4266, 0.4673], ["Al", 0.097, 0.5777, 0.9258], ["O", 0.7737, 0.0141, 0.9581], ["Al", 0.5971, 0.2486, 0.6805], ["O", 0.6907, 0.7833, 0.7443], ["O", 0.2568, 0.2762, 0.4918], ["Ti", 0.852, 0.6183, 0.6009], ["O", 0.7999, 0.5429, 0.6569], ["O", 0.5838, 0.3949, 0.6574], ["Al", 0.7748, 0.4274, 0.7831], ["O", 0.2914, 0.753, 0.7429], ["O", 0.9671, 0.9116, 0.4817], ["O", 0.3043, 0.7062, 0.8214], ["O", 0.6087, 0.2604, 0.7366]]}, "definitions": "The barrier for holes is the channel's valence edge less the insulator's, and that for electrons is the insulator's conduction edge less the channel's. By our own rule, the glass's valence edge passes over one filled level for every 20 anions, which in oxides usually puts it 0.2 to 0.7 eV under the highest, and with nitrogen can put it further. Its conduction edge passes over up to as many empty levels that are spread over fewer than ten atoms.", "run_times": ["r²SCAN and HSE06 on the channel's crystal in our DFT code (8 atoms): 44 s on 16 vCPUs (Intel Xeon).", "melt, quench and vibrations of the glass with PET-MAD, 6 runs (114 atoms): 2,612 to 3,048 s each on 4 vCPUs (AMD EPYC).", "r²SCAN relaxation of the glass in our DFT code, 6 runs (114 atoms): 104 to 600 s each on 16 vCPUs (AMD EPYC, Intel Xeon).", "levels of the glass in our DFT code, once with HSE06 and twice with dielectric-dependent PBE0, 6 runs (114 atoms): 201 to 953 s each on 16 vCPUs (AMD EPYC).", "melt and quench of the insulator on the channel with PET-MAD, 10 runs (247 atoms): 846 to 2,100 s each on 16 vCPUs (AMD EPYC, Intel Xeon).", "r²SCAN relaxation of the stack in our DFT code, 10 runs (247 atoms): 188 to 564 s each on 16 vCPUs (AMD EPYC, Intel Xeon)."]}